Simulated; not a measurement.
{"formula": "Ba2SrRuO6", "space_group": "Fm-3m", "property": "magnetocrystalline anisotropy and orbital moments", "method": {"name": "r²SCAN with spin–orbit coupling, by second variation with a local stand-in for r²SCAN's exchange–correlation kernel in the spins' response", "program": "dft", "known_error": "On 20 ferromagnetic metals in our tests, given their measured structures and orders, it had the measured easy direction for 15 and the anisotropy constant within a factor of two for 10, but another order can reverse its sign."}, "notes": ["These values belong to the calculated collinear order, which may well not be the real one, and another order would have others.", "The finest k-mesh has 216 points, with 94 empty bands and a smearing of 0.1 eV.", "By its cubic symmetry the crystal has no anisotropy of second order.", "The remaining notes are on the crystal's structure and ground state.", "Without a U, r²SCAN can turn an insulating oxide or halide with moments into a metal.", "r²SCAN can give a metal moments that are too large, or that the real one lacks, and can choose the wrong order."], "caution": "The crystal's structure or ground state is in some doubt; see the notes after the results.", "values": {"anisotropy_constant_MJ_per_m3": null}, "structure": {"cell": {"a": 8.546}, "sites": [["Ba", "8c", 0.25, 0.25, 0.25], ["Sr", "4a", 0, 0, 0], ["Ru", "4b", 0.5, 0.5, 0.5], ["O", "24e", 0.2767, 0, 0]], "relaxed_in": "r²SCAN", "starting_structure": "a calculated one from the Alexandria database"}, "ground_state": {"method": "r²SCAN", "program": "dft", "energy_above_hull_meV_per_atom": 14, "magnetic_order": "ferromagnetic"}, "notes_on_the_results": {"notes": ["None of the figures below is given as a value, since it is an oxide or a halide that comes out as a metal, which is often false and then spoils the anisotropy.", "Spin–orbit coupling is added to the collinear state by second variation. In r²SCAN the spin moments within atomic spheres are Ru 1.08, O 0.06 μB. The net spin moment gives μ₀M = 0.15 T.", "Orbital moments within atomic spheres, in second variation, with the spins along a, and positive where parallel to the atom's spin: Ru −0.076; O −0.003 μB.", "The remaining notes are on the crystal's structure and ground state.", "Another structure of this formula, one built by analogy with a form of Ba₂SrOsO₆, in space group I4/m, lies 12 meV per atom below the crystal.", "The Ru ions lie on a symmetry axis and, by a rough count from the net moment, may have their d level partly filled. Uniform strains that split it led to no clearly lower state, but no run started from a Jahn–Teller distortion that alternates from ion to ion. So r²SCAN could have missed a gap that needs such a distortion, or an order of the orbitals or charges.", "The ground state leaves out spin–orbit coupling, which is strong on Ru, and can change or remove the moments, and with them the order and any gap."]}, "run_times": {"this_property": ["r²SCAN single point with force-theorem magnetic anisotropy (10 atoms, 6×6×6 k-mesh, spin-polarised): 34 s on 4 vCPUs (Intel Xeon)."]}}